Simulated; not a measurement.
{"material": "amorphous Ti₀.₉Ba₀.₁O₁.₆₃N₀.₁₈ on 4H-SiC", "family": "amorphous insulators on GaN and silicon carbide", "design": {"channel": "4H-SiC", "host": "Ti", "guest": "Ba", "share": 0.1, "nitrogen": 0.1}, "what": "one cell of amorphous Ti₀.₉Ba₀.₁O₁.₆₃N₀.₁₈", "formula": "Ba4Ti33N6O61", "method": "Quenched from the melt with the learned potential PET-MAD, which also gave the vibrations, and relaxed with its cell in r²SCAN (our DFT code). The gap with vibrations is from one snapshot, so its difference from the gap at rest is noisy. A gap is at Γ. It passes over one filled level for every 20 anions, and up to as many empty ones that are spread over fewer than ten atoms. The optical permittivity is from r²SCAN in VASP.", "check_against_measurements": {"summary": "Barriers for holes were compared with 18 photoemission values from three groups, mostly of simple oxides on GaN. A change of insulator within one group's values was 0.63 eV off, against 1.03 eV for predicting no change, but among the metal oxides alone it was hardly better than predicting no change. Barriers for electrons failed the same check (1.6 eV off, no better than no change), and oxynitrides, the interface's own dipole and the other properties are unchecked.", "properties": {"barrier for holes": {"bar": "missed, with an error in a change of 0.63 eV, where 0.5 was allowed and predicting no change gives 1.03", "least_change_taken_as_resolved": "0.65 eV"}}, "failed": {"barrier for electrons": "an error in a change of 1.63 eV, against a bar of 0.50 and 1.60 for predicting no change"}}, "known_limit": "Against 12 measured cases on GaN and SiC, ten of this method's conduction edges were within about 0.8 eV, as often high as low. MgO's was about 3 eV too low, and that of an oxide of Al and Ti 1.5 eV too high. So a change in the barrier for electrons between insulators was no better than predicting none.", "caveats": ["By our own rule, a cell is partly crystallised if its cations' strongest Bragg peak is over half a perfect crystal's. Glassy ones have 0.15 to 0.4 of it, and some lie between.", "The hybrid's gaps of these glasses can miss those of real films by about 2 eV either way. Silica's is 9.9 eV against a measured 8.9 (Afanas'ev and Stesmans, 2000), and MgO's barriers on GaN are 2.3 eV for holes and 0.1 for electrons, against a measured 1.2 and 2.8 (Supardan and colleagues, 2019)."], "quench_ps": 13.8, "partly_crystallised": false, "gap_ev": {"r2scan": 2.816, "hse06": 3.859, "dielectric_dependent_pbe0": 4.215, "dielectric_dependent_pbe0_with_vibrations": 4.2}, "cations": {"Ba": {"anions_around": 6.75, "median_bond_angstrom": 2.803}, "Ti": {"anions_around": 5.455, "median_bond_angstrom": 1.942}}, "largest_force_left_ev_angstrom": 0.021, "structure_from_learned_potential": {"lattice_angstrom": [[11.137, 0.0, 0.0], [0.0, 11.137, 0.0], [0.0, 0.0, 11.137]], "sites_fractional": [["Ba", 0.5182, 0.9017, 0.7663], ["Ti", 0.26, 0.1913, 0.4023], ["O", 0.998, 0.3844, 0.3329], ["O", 0.2434, 0.0179, 0.4197], ["O", 0.9171, 0.8832, 0.9144], ["O", 0.3602, 0.5615, 0.4516], ["N", 0.0309, 0.0375, 0.7484], ["Ti", 0.1598, 0.1552, 0.1101], ["O", 0.823, 0.2937, 0.8729], ["Ti", 0.7738, 0.7376, 0.5766], ["Ba", 0.5481, 0.1485, 0.1405], ["O", 0.2786, 0.9584, 0.6708], ["Ti", 0.9628, 0.1647, 0.8476], ["Ti", 0.6655, 0.2304, 0.7971], ["Ba", 0.948, 0.4984, 0.7662], ["Ti", 0.7669, 0.0014, 0.9473], ["O", 0.4168, 0.8186, 0.3832], ["O", 0.0931, 0.3907, 0.5879], ["O", 0.2664, 0.3621, 0.4299], ["O", 0.1443, 0.1176, 0.9437], ["O", 0.0638, 0.0447, 0.187], ["Ti", 0.3407, 0.3773, 0.1733], ["Ti", 0.9847, 0.8743, 0.7611], ["O", 0.6714, 0.8645, 0.9437], ["Ti", 0.5607, 0.5168, 0.0411], ["O", 0.2358, 0.584, 0.6609], ["O", 0.7255, 0.0479, 0.5307], ["Ti", 0.2158, 0.753, 0.6879], ["O", 0.7859, 0.5493, 0.2825], ["O", 0.753, 0.5976, 0.6417], ["O", 0.2751, 0.1835, 0.2389], ["O", 0.323, 0.7025, 0.8311], ["O", 0.6167, 0.8301, 0.2452], ["O", 0.2057, 0.792, 0.5156], ["Ti", 0.452, 0.3855, 0.45], ["O", 0.1485, 0.7836, 0.0621], ["Ti", 0.563, 0.8866, 0.3854], ["Ti", 0.0413, 0.7774, 0.4936], ["O", 0.4888, 0.9748, 0.5352], ["O", 0.395, 0.7756, 0.0696], ["N", 0.8616, 0.434, 0.4998], ["N", 0.7587, 0.9845, 0.1156], ["Ti", 0.427, 0.2499, 0.6958], ["Ti", 0.7031, 0.8155, 0.1066], ["O", 0.9983, 0.5856, 0.2184], ["O", 0.9483, 0.6319, 0.9691], ["O", 0.904, 0.1206, 0.9964], ["Ti", 0.7036, 0.4346, 0.554], ["O", 0.6795, 0.6355, 0.0749], ["O", 0.883, 0.704, 0.4558], ["O", 0.6502, 0.3716, 0.0434], ["O", 0.8247, 0.8635, 0.6763], ["O", 0.2878, 0.1844, 0.7675], ["Ti", 0.9855, 0.7744, 0.0248], ["O", 0.7056, 0.3576, 0.6939], ["Ti", 0.4807, 0.656, 0.5285], ["Ti", 0.385, 0.5482, 0.7805], ["O", 0.988, 0.9455, 0.524], ["N", 0.4311, 0.5032, 0.1347], ["O", 0.403, 0.3967, 0.6343], ["Ti", 0.2204, 0.2892, 0.8836], ["O", 0.4963, 0.5413, 0.895], ["O", 0.5751, 0.5122, 0.4682], ["Ti", 0.9148, 0.5455, 0.3794], ["O", 0.2977, 0.2749, 0.0363], ["O", 0.5707, 0.0543, 0.3467], ["O", 0.8061, 0.0892, 0.7724], ["O", 0.651, 0.1213, 0.9343], ["O", 0.5147, 0.2913, 0.8293], ["Ti", 0.0508, 0.0053, 0.3683], ["Ti", 0.864, 0.047, 0.6108], ["Ti", 0.8792, 0.0823, 0.1761], ["Ti", 0.0414, 0.427, 0.1853], ["O", 0.8956, 0.0494, 0.3356], ["O", 0.0591, 0.2745, 0.111], ["O", 0.4054, 0.2003, 0.5103], ["O", 0.8951, 0.4344, 0.0772], ["N", 0.0418, 0.7384, 0.6649], ["O", 0.0591, 0.3025, 0.84], ["O", 0.9154, 0.1997, 0.5884], ["O", 0.7891, 0.2199, 0.1791], ["O", 0.0923, 0.5951, 0.4448], ["Ti", 0.9902, 0.3101, 0.4942], ["Ti", 0.2054, 0.5017, 0.5185], ["Ba", 0.2594, 0.6912, 0.2511], ["Ti", 0.2066, 0.0167, 0.8078], ["O", 0.2751, 0.4307, 0.8425], ["O", 0.6121, 0.2937, 0.4821], ["O", 0.4553, 0.331, 0.2963], ["O", 0.2003, 0.4603, 0.1924], ["N", 0.8622, 0.767, 0.1398], ["O", 0.0949, 0.1843, 0.4219], ["Ti", 0.7996, 0.3086, 0.0381], ["Ti", 0.8399, 0.598, 0.131], ["O", 0.0733, 0.8486, 0.3372], ["O", 0.625, 0.7692, 0.5033], ["Ti", 0.2871, 0.807, 0.9677], ["O", 0.5676, 0.1448, 0.6781], ["Ti", 0.5799, 0.128, 0.4975], ["Ti", 0.335, 0.9143, 0.5134], ["O", 0.147, 0.8507, 0.8295], ["O", 0.3914, 0.7741, 0.612], ["O", 0.5043, 0.5997, 0.6742], ["O", 0.3299, 0.9629, 0.9139]]}, "structure_after_r2scan": {"lattice_angstrom": [[10.94, -0.078, -0.173], [-0.078, 11.096, -0.269], [-0.173, -0.269, 11.426]], "sites_fractional": [["Ba", 0.5247, 0.9058, 0.7621], ["Ti", 0.2592, 0.1873, 0.3988], ["O", 0.9951, 0.3836, 0.3321], ["O", 0.2384, 0.0152, 0.423], ["O", 0.9127, 0.8836, 0.9126], ["O", 0.3581, 0.5581, 0.4554], ["N", 0.0283, 0.0363, 0.7476], ["Ti", 0.1595, 0.1479, 0.1118], ["O", 0.829, 0.2945, 0.8782], ["Ti", 0.7764, 0.7357, 0.5758], ["Ba", 0.5525, 0.1497, 0.1473], ["O", 0.2739, 0.9503, 0.6727], ["Ti", 0.9649, 0.1626, 0.8553], ["Ti", 0.6748, 0.2325, 0.7964], ["Ba", 0.9456, 0.4899, 0.7696], ["Ti", 0.7617, 0.9981, 0.953], ["O", 0.4135, 0.8205, 0.3816], ["O", 0.0876, 0.3937, 0.584], ["O", 0.2621, 0.358, 0.4349], ["O", 0.1409, 0.1159, 0.9434], ["O", 0.0616, 0.0385, 0.1819], ["Ti", 0.3466, 0.3822, 0.1742], ["Ti", 0.9811, 0.8755, 0.7624], ["O", 0.665, 0.8591, 0.9494], ["Ti", 0.5637, 0.514, 0.0345], ["O", 0.2348, 0.5862, 0.659], ["O", 0.7228, 0.0408, 0.5271], ["Ti", 0.217, 0.7598, 0.6856], ["O", 0.7819, 0.5448, 0.2688], ["O", 0.7602, 0.5994, 0.643], ["O", 0.2781, 0.1727, 0.2382], ["O", 0.3262, 0.7076, 0.8266], ["O", 0.6233, 0.8297, 0.2512], ["O", 0.2055, 0.786, 0.5107], ["Ti", 0.4477, 0.3837, 0.4551], ["O", 0.1505, 0.7877, 0.0551], ["Ti", 0.5644, 0.8866, 0.3873], ["Ti", 0.0399, 0.7739, 0.4855], ["O", 0.4867, 0.9765, 0.5372], ["O", 0.3978, 0.7817, 0.0704], ["N", 0.8532, 0.4289, 0.4903], ["N", 0.7558, 0.9885, 0.1159], ["Ti", 0.4286, 0.2533, 0.7002], ["Ti", 0.7006, 0.8164, 0.1092], ["O", 0.9989, 0.5863, 0.2244], ["O", 0.9461, 0.6314, 0.9714], ["O", 0.8988, 0.1233, 0.9987], ["Ti", 0.704, 0.4322, 0.5601], ["O", 0.6811, 0.6362, 0.0729], ["O", 0.8752, 0.6995, 0.451], ["O", 0.6527, 0.3691, 0.0401], ["O", 0.8209, 0.8673, 0.676], ["O", 0.2929, 0.1802, 0.7738], ["Ti", 0.9835, 0.7803, 0.0213], ["O", 0.7185, 0.3567, 0.6974], ["Ti", 0.4834, 0.6544, 0.535], ["Ti", 0.388, 0.5487, 0.7746], ["O", 0.9833, 0.9485, 0.5155], ["N", 0.4362, 0.5041, 0.1291], ["O", 0.4081, 0.3998, 0.64], ["Ti", 0.2276, 0.2891, 0.8878], ["O", 0.4989, 0.5439, 0.8927], ["O", 0.5753, 0.5103, 0.4783], ["Ti", 0.9047, 0.5401, 0.374], ["O", 0.2998, 0.2755, 0.041], ["O", 0.5605, 0.0522, 0.3494], ["O", 0.8066, 0.0972, 0.7665], ["O", 0.6502, 0.1184, 0.9288], ["O", 0.5215, 0.2963, 0.8291], ["Ti", 0.0444, 0.0018, 0.3714], ["Ti", 0.8656, 0.0485, 0.6109], ["Ti", 0.8835, 0.0888, 0.1771], ["Ti", 0.0437, 0.4257, 0.1923], ["O", 0.8909, 0.053, 0.3294], ["O", 0.0574, 0.2669, 0.1233], ["O", 0.4028, 0.2021, 0.5077], ["O", 0.9034, 0.4343, 0.0767], ["N", 0.0397, 0.7487, 0.6547], ["O", 0.0631, 0.3008, 0.8447], ["O", 0.9165, 0.1991, 0.5821], ["O", 0.7924, 0.2272, 0.1803], ["O", 0.0836, 0.5934, 0.4448], ["Ti", 0.9844, 0.308, 0.4879], ["Ti", 0.1998, 0.5038, 0.5168], ["Ba", 0.2557, 0.6968, 0.2435], ["Ti", 0.2107, 0.0157, 0.8102], ["O", 0.2815, 0.4279, 0.8416], ["O", 0.6099, 0.2924, 0.4873], ["O", 0.4532, 0.338, 0.3006], ["O", 0.2055, 0.4627, 0.2042], ["N", 0.8666, 0.7722, 0.1391], ["O", 0.0913, 0.1821, 0.4155], ["Ti", 0.8038, 0.3053, 0.0406], ["Ti", 0.8459, 0.6011, 0.1283], ["O", 0.0661, 0.8437, 0.3356], ["O", 0.6235, 0.7676, 0.5053], ["Ti", 0.2919, 0.8097, 0.9648], ["O", 0.5676, 0.1502, 0.6755], ["Ti", 0.5777, 0.1271, 0.4995], ["Ti", 0.3321, 0.9114, 0.5118], ["O", 0.1464, 0.8519, 0.8298], ["O", 0.3922, 0.7758, 0.6096], ["O", 0.5088, 0.6086, 0.68], ["O", 0.3361, 0.9651, 0.9141]]}, "run_times": ["r²SCAN and HSE06 on the channel's crystal in our DFT code (8 atoms): 8 s on 16 vCPUs (Intel Xeon).", "melt, quench and vibrations of the glass with PET-MAD, 6 runs (104 atoms): 1,143 to 1,700 s each on 4 vCPUs (Intel Xeon).", "r²SCAN relaxation of the glass in our DFT code, 6 runs (104 atoms): 230 to 716 s each on 16 vCPUs (AMD EPYC, Intel Xeon).", "levels of the glass in our DFT code, once with HSE06 and twice with dielectric-dependent PBE0, 6 runs (104 atoms): 308 to 1,973 s each on 16 vCPUs (AMD EPYC, Intel Xeon).", "melt and quench of the insulator on the channel with PET-MAD, 10 runs (280 atoms): 973 to 1,430 s each on 16 vCPUs (AMD EPYC, Intel Xeon).", "r²SCAN relaxation of the stack in our DFT code, 10 runs (376 atoms): 237 to 542 s each on 16 vCPUs (AMD EPYC, Intel Xeon)."]}